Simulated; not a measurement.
{"formula": "RbAcPdO3", "space_group": "C2/m", "property": "elastic stiffness", "method": {"name": "r²SCAN, from the stresses under strains of about 1% with the atoms relaxed, at 0 K", "program": "dft", "known_error": "In our tests of r²SCAN on semiconductors and insulators without moments, the bulk modulus was typically 6% from the measured one (167 crystals), and the shear modulus 4%, mostly too high (57)."}, "notes": ["The constants are the independent ones, in Voigt's notation, with x along a and y in the plane of a and b.", "The first three moduli are a polycrystal's, as Hill's means of Reuss's and Voigt's bounds, and they give the sound speeds and the Debye temperature. The hydrostatic bulk modulus is a single crystal's, in the limit of zero pressure. The minimum conductivity is Cahill's estimate of what vibrations alone would carry in the same solid fully disordered, at high temperature, and isn't the crystal's.", "An elastically stable crystal can still have unstable vibrations.", "The values leave out spin–orbit coupling."], "caution": "The crystal's structure or ground state is in some doubt; see the notes after the results.", "values": {"bulk_modulus_GPa": 72.3, "shear_modulus_GPa": 37.9, "young_modulus_GPa": 96.7, "poisson_ratio": 0.28, "elastically_stable": true, "elastic_constants_GPa": {"C11": 168, "C12": 50.5, "C13": 38.2, "C22": 215, "C23": 36.7, "C33": 79.7, "C44": 25.0, "C55": 25.4, "C66": 45.5, "C15": 8.1, "C25": -0.3, "C35": -2.5, "C46": 0.4}, "density_g_per_cm3": 7.26, "hydrostatic_bulk_modulus_GPa": 65.3, "bulk_modulus_bounds_GPa": [65.3, 79.3], "shear_modulus_bounds_GPa": [34.1, 41.7], "universal_anisotropy_index": 1.3, "bulk_over_shear_modulus": 1.91, "young_moduli_along_x_y_z_GPa": [141, 191, 67.2], "linear_compressibilities_along_x_y_z_per_TPa": [2.98, 2.23, 10.1], "longitudinal_sound_speed_km_per_s": 4.11, "transverse_sound_speed_km_per_s": 2.28, "mean_sound_speed_km_per_s": 2.54, "debye_temperature_K": 290, "minimum_lattice_thermal_conductivity_W_per_m_K": 0.71}, "structure": {"cell": {"a": 13.871, "b": 4.051, "c": 7.907, "beta": 106.02}, "sites": [["Rb", "4i", 0.1381, 0, 0.0633], ["Pd", "4i", 0.4927, 0, 0.72], ["Ac", "4i", 0.1503, 0, 0.5848], ["O", "4i", 0.0072, 0, 0.3092], ["O", "4i", 0.3371, 0, 0.6315], ["O", "4i", 0.3538, 0, 0.2171]], "relaxed_in": "r²SCAN", "starting_structure": "a calculated one from the Alexandria database"}, "ground_state": {"method": "r²SCAN", "program": "dft", "energy_above_hull_meV_per_atom": 0, "magnetic_order": "none"}, "notes_on_the_results": {"notes": ["The remaining notes are on the crystal's structure and ground state.", "In our tests on compounds of Rh, Ir, Pd, Pt or Au with oxygen or a halogen, so narrow a gap in r²SCAN was typically 45 to 65% narrower than HSE06's, which may itself be too wide."]}, "run_times": {"this_property": ["r²SCAN relaxation in a fixed cell for the elastic constants, 9 runs (12 atoms, 240 k-points): from 21 s (3 steps) to 82 s (6 steps) on 16 vCPUs, summing to 7.8 min."]}}